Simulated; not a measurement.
{"formula": "LiAg2YBr6", "space_group": "R-3", "property": "electric field gradients and quadrupole couplings", "method": {"name": "r²SCAN+rVV10", "program": "dft", "known_error": "In our tests on 74 crystals, 83 quadrupole couplings of various elements lay typically 10% from the measured ones, and within 25% four times in five, though small ones can be far off."}, "notes": ["The gradients are for atoms at rest. Vzz is the tensor's principal value of largest size. A coupling is the size of eQVzz/h, for the isotope's tabulated quadrupole moment Q (Stone, IAEA, INDC(NDS)-0833, 2021).", "The remaining notes are on the crystal's structure and ground state.", "r²SCAN+rVV10 puts Cu's and Ag's filled d levels too high, so such a compound's gap is typically 1 to 2 eV too narrow, and can close."], "caution": "Some of these results are doubtful; see the notes after them.", "values": {"sites": {"Li": {"Vzz_1e21_V_per_m2": 0.009, "asymmetry": 0.0, "isotope": "7Li", "quadrupole_coupling_size_MHz": 0.0084, "highest_NQR_line_MHz": 0.0042}, "Ag": {"Vzz_1e21_V_per_m2": 1.12, "asymmetry": 0.0}, "Y": {"Vzz_1e21_V_per_m2": -0.78, "asymmetry": 0.0}, "Br": {"Vzz_1e21_V_per_m2": -5.65, "asymmetry": 0.84, "Vzz_axis": "towards a neighbouring Ag", "isotope": "79Br", "quadrupole_coupling_size_MHz": 42.2, "highest_NQR_line_MHz": 23.4}}}, "structure": {"cell": {"a": 6.979, "c": 19.109}, "sites": [["Li", "3a", 0, 0, 0], ["Ag", "6c", 0, 0, 0.1828], ["Y", "3b", 0, 0, 0.5], ["Br", "18f", 0.002, 0.3532, 0.7478]], "relaxed_in": "r²SCAN+rVV10", "starting_structure": "a calculated one from the Alexandria database"}, "ground_state": {"method": "r²SCAN+rVV10", "program": "dft", "energy_above_hull_meV_per_atom": 18, "magnetic_order": "none"}, "notes_on_the_results": {"notes": ["By Löwdin's projections, Br's p orbital along the axis of Vzz holds 1.87 electrons, and the two across it 1.82 each on average. These counts move charge from anions to cations, so they compare only between sites with like neighbours, and to about 0.03 electron. In our tests an imbalance of under 0.2 electron followed the gradient poorly.", "Where the asymmetry is near 1, Vzz's sign and axis say little.", "The remaining notes are on the crystal's structure and ground state.", "The crystal's relaxation began in space group R3 with 10 atoms in the primitive cell, and ended within 0.03 Å of the higher symmetry of space group R-3."]}, "run_times": {"this_property": ["r²SCAN+rVV10 single point with electric field gradients (10 atoms, 162 k-points): 36 s on 4 vCPUs (Intel Xeon).", "r²SCAN+rVV10 single point (10 atoms, 162 k-points): 48 s on 4 vCPUs (Intel Xeon).", "Together these used 5.6 vCPU-minutes."]}}